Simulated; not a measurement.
{"formula": "BiAsN", "space_group": "Cm", "property": "infrared spectrum", "method": {"name": "r²SCAN+rVV10, from the harmonic vibrations at Γ and the Born charges, with the response to a field in r²SCAN", "program": "dft", "known_error": "In our tests of r²SCAN on 200 measured infrared and Raman lines of 41 crystals, half of the frequencies were within 1.6% and nine in ten within 7%, soft ones worst, but no intensity was compared with a measurement."}, "notes": ["By symmetry, the optical modes are 10A′ + 5A″, seen in both Raman and infrared spectra.", "Only a few kinds of bond are examined in naming a mode's motion, so it may also stretch others.", "The lines are at their harmonic, transverse frequencies. Stability away from Γ wasn't calculated. Intensities are areas, averaged over directions and for a mole of the formula as it's written. A relative one has the largest as 100. Brackets give the direction of the field that is absorbed. Only the main shares of the kinetic energy are given.", "r²SCAN can greatly overstate the polar distortion of a salt of Pb or Bi, and the frequencies and the static permittivity may then be well off.", "The remaining notes are on the crystal's structure and ground state.", "The ground state's two gaps alone don't show whether spin–orbit coupling has inverted the bands.", "Without spin–orbit coupling, the gap in r²SCAN+rVV10 of a compound of Pb, Bi or Po can be far wider than the real one, as it is in PbTe and Bi₂Te₃."], "caution": "Some of these results are doubtful; see the notes after them.", "values": {"infrared_active_lines": 15, "strongest_line_cm-1": 175, "its_intensity_km_per_mol": 20.6, "total_intensity_km_per_mol": 53.6, "highest_polar_longitudinal_frequency_cm-1": 2385, "lines": [{"frequency_cm-1": 20, "symmetry": "A′ (⊥ b)", "relative_intensity": 0, "raman_active": true, "kinetic_energy": "N 95%", "motion": "shifts N₂ groups"}, {"frequency_cm-1": 22, "symmetry": "A′ (⊥ b)", "relative_intensity": 0, "raman_active": true, "kinetic_energy": "Bi 74%, As 25%"}, {"frequency_cm-1": 22, "symmetry": "A″ (∥ b)", "relative_intensity": 0, "raman_active": true, "kinetic_energy": "Bi 74%, As 25%"}, {"frequency_cm-1": 33, "symmetry": "A′ (⊥ b)", "relative_intensity": 0, "raman_active": true, "kinetic_energy": "Bi 74%, As 25%"}, {"frequency_cm-1": 39, "symmetry": "A″ (∥ b)", "relative_intensity": 0, "raman_active": true, "kinetic_energy": "N 95%", "motion": "shifts N₂ groups"}, {"frequency_cm-1": 62, "symmetry": "A′ (⊥ b)", "relative_intensity": 1, "raman_active": true, "kinetic_energy": "N 95%", "motion": "shifts N₂ groups"}, {"frequency_cm-1": 98, "symmetry": "A″ (∥ b)", "relative_intensity": 3, "raman_active": true, "kinetic_energy": "N 100%", "motion": "turns N₂ groups"}, {"frequency_cm-1": 102, "symmetry": "A′ (⊥ b)", "relative_intensity": 3, "raman_active": true, "kinetic_energy": "N 100%", "motion": "turns N₂ groups"}, {"frequency_cm-1": 175, "symmetry": "A″ (∥ b)", "relative_intensity": 99, "raman_active": true, "kinetic_energy": "As 74%, Bi 26%", "motion": "stretches Bi–As"}, {"frequency_cm-1": 175, "symmetry": "A′ (⊥ b)", "relative_intensity": 100, "raman_active": true, "kinetic_energy": "As 74%, Bi 26%", "motion": "stretches Bi–As"}, {"frequency_cm-1": 176, "symmetry": "A″ (∥ b)", "relative_intensity": 16, "raman_active": true, "kinetic_energy": "As 74%, Bi 26%", "motion": "stretches Bi–As"}, {"frequency_cm-1": 176, "symmetry": "A′ (⊥ b)", "relative_intensity": 13, "raman_active": true, "kinetic_energy": "As 74%, Bi 26%", "motion": "stretches Bi–As"}, {"frequency_cm-1": 214, "symmetry": "A′ (⊥ b)", "relative_intensity": 0, "raman_active": true, "kinetic_energy": "As 74%, Bi 26%", "motion": "stretches Bi–As"}, {"frequency_cm-1": 220, "symmetry": "A′ (⊥ b)", "relative_intensity": 0, "raman_active": true, "kinetic_energy": "As 74%, Bi 26%", "motion": "stretches Bi–As"}, {"frequency_cm-1": 2385, "symmetry": "A′ (⊥ b)", "relative_intensity": 23, "raman_active": true, "kinetic_energy": "N 100%", "motion": "stretches N–N"}]}, "structure": {"cell": {"a": 6.876, "b": 3.976, "c": 13.144, "beta": 103.86}, "sites": [["Bi", "2a", 0, 0, 0], ["Bi", "2a", 0.1296, 0, 0.5558], ["As", "2a", 0.2786, 0, 0.8801], ["As", "2a", 0.5181, 0, 0.676], ["N", "2a", 0.4049, 0, 0.3014], ["N", "2a", 0.5116, 0, 0.2515]], "relaxed_in": "r²SCAN+rVV10", "starting_structure": "a calculated one from the Alexandria database"}, "ground_state": {"method": "r²SCAN+rVV10", "program": "dft", "energy_above_hull_meV_per_atom": 101, "magnetic_order": "none"}, "notes_on_the_results": {"notes": ["The second strongest line, at 175 cm⁻¹, is 99% as strong as the strongest, so a small error could make them change places.", "The Born charges, as means over directions and each element's atoms, are 0.83 for Bi, −0.79 for As and −0.04 for N. A line's dipole needn't follow from the mean Born charges, since their principal values run from 0.12 to 1.27 for Bi, from −1.20 to −0.03 for As and from −0.29 to 0.24 for N.", "The lowest vibration at Γ, at 20 cm⁻¹, is too near zero to tell whether the crystal would distort.", "Spin–orbit coupling may invert the bands, and these values, which leave it out, could then be far off.", "The remaining notes are on the crystal's structure and ground state.", "The crystal's relaxation moved far from the starting structure."]}, "run_times": {"this_property": ["r²SCAN+rVV10 finite-difference Γ-point phonons with their ground state (6 atoms, 128 k-points): 95 s on 16 vCPUs (Intel Xeon).", "r²SCAN DFPT permittivity and Born charges with their ground state (6 atoms, 128 k-points, 1,024-point k-mesh for the density and further k-points of its own for the field's response): 4.7 min on 16 vCPUs (Intel Xeon).", "Together these used 1.7 vCPU-hours."]}}